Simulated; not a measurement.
{"title": "HCl breaking the Si–Si back bond of (*Si)₃SiH, on Si(111), with one H on each top Si atom", "sort": "cleavage of a back bond", "process": "chemical etching, by neutral molecules or atoms in a vacuum, with no ions, light or solvent", "equation": "(*Si)₃SiH + HCl(g) → (*Si)₂SiHCl + *SiH", "notation": "A star marks an atom that is bound to the rest of the solid, a dot a dangling bond, and (g) one molecule or atom in the gas.", "surface": "Si(111), with one H on each top Si atom.", "molecules": ["HCl, hydrogen chloride"], "series": [{"series": "A molecule breaks one of a surface atom's bonds (the proton's relay: none; the surface: Si(111), with one H on each top Si atom; the site: 1; the bond: to *Si (a back bond); the atom's end groups: H; the atom's bonds to the solid: 3)", "what_changes": "the etchant", "here": "HCl"}, {"series": "A molecule breaks one of a surface atom's bonds (the etchant: HCl; the proton's relay: none; the surface: Si(111), with one H on each top Si atom; the site: 1; the bond: to *Si (a back bond); the atom's bonds to the solid: 3)", "what_changes": "the atom's end groups", "here": "H"}, {"series": "A molecule breaks one of a surface atom's bonds (the etchant: HCl; the proton's relay: none; the atom's end groups: H; the atom's bonds to the solid: 3; the kind of bond: one to the solid)", "what_changes": "the surface and its site, and where an atom has unlike bonds the one that breaks", "here": "Si(111), with one H on each top Si atom; site 1; (*Si)₃SiH; bond to *Si (a back bond)"}], "method": {"slab": "The slab was cut from the bulk crystal, with 3 bilayers and an H-capped back. The lowest bilayer and its H are held. For this record DFT relaxed all but the 27 held atoms of the slab's 72 (Si₅₄H₁₈), in a periodic cell of 11.53 by 11.53 Å at 120° (1.15 nm²) that is 25 Å high.", "dft": "Plane-wave PAW DFT, with a cutoff of 510 eV (around which the plane waves fade out), a 2×2 mesh of k-points shifted from Γ by 0.5 and 0.5 of a step, Gaussian smearing of 0.01 eV and a dipole correction. Each gas is one molecule in a box, at the same cutoff. Structures were converged on r²SCAN+rVV10's own forces, to 0.03 eV/Å unless a doubt says otherwise, by our optimiser, in which a learned potential only chooses the next point. Each energy is then a single point with a search for lower electronic states, magnetic ones included. The values in HSE06-D3(BJ), rev-vdW-DF2, RPBE and ωB97M-V are such single points on r²SCAN+rVV10's structures, and not those methods' own minima or saddles. RPBE has no dispersion term, so can put a state that dispersion binds, as it does a large adsorbed molecule, far too high.", "search": "Paths were searched with the potential PET-MAD (PET-MAD-S 1.6, learned from r²SCAN without spin), with D3(BJ) added. From 3 choices of reacting atoms it relaxed 101 poses with the bonds half made, tried to climb from 7 of them to saddles, and drove the bonds from 10 other starts, and found 4 paths, repeats included. 5 of the lowest paths were then tried in DFT. The record gives one that runs downhill from the gas if there is one, and otherwise the lowest, preferring those without side reactions. Each saddle has a negative curvature in DFT, and was followed down on both sides. A lower path, or another reaction altogether, may exist. Any barrier between the gas and the path's start wasn't searched for in DFT. Beside those counts, a second search from 27 new starts, with another learned potential, offered DFT two further paths. The lowest product was also sought by a second search, from new starts.", "clusters": "A value “on a cluster” is the slab's in ωB97M-V, plus the named method's less ωB97M-V's on H17ClSi7, which is cut from each structure around the reacting atoms, with H on its 13 cut bonds. A gas is its own cluster. Those runs are the DFT code's, all-electron and scalar-relativistic, with the functionals in x2c-TZVPPall with added diffuse functions, and with no counterpoise correction. CCSD(T) is on restricted Hartree–Fock orbitals, with a frozen core and frozen natural orbitals, in x2c-TZVPPall, and MP2 adds the step to x2c-QZVPPall with diffuse functions, without extrapolating. Whatever the cluster leaves out, such as most of a molecule's binding by dispersion, stays the hybrid's. As a test of the cut, the change from r²SCAN+rVV10 to ωB97M-V in the barrier differs by 0.01 eV between cluster and slab, or 0% of that value.", "zero_point_terms": "They are harmonic, from the vibrations of 12 atoms at and around the reacting bonds, with all the others held.", "warnings": "The optimiser's points go through the program's interface for dynamics, which can warn of a trajectory's energy whenever the search jumps to an unrelated structure. A real change of electronic state at a given structure shows against its single point, and is then listed as a doubt."}, "known_errors": ["Where 17 saddles from the same search were set against experiments, mostly for small molecules on silicon and metals, r²SCAN+rVV10's energy from the gas was off by 0.38 eV on average (70% of their mean size), and too low in 16. Against seven measured activation energies of eliminations from silanes, halodisilanes and germanes in the gas, r²SCAN+rVV10 with zero-point terms was off by 0.18 eV on average (8%), and missed our mark on the changes between like reactions (0.28 eV off, or about 100% of their mean size). On those molecules ωB97M-V (7%) and CCSD(T) (5%) met our marks. The highest step of one atom's removal didn't predict the measured activation energies of eight whole etches of Si and SiO₂, and missed our mark. Three of those, all by halogens or their atoms, had a stage for which no path to a stable product was found, and the other five were off by 0.8 eV on average (about 80%).", "In a random 44 steps with a whole barrier, a harder search from another seed moved that by a mean 0.04 eV (3%), and lowered no highest saddle by over 0.05 eV, but in two it found only a barrier 0.3 or 0.5 eV (5 or 48%) higher. Of eight with a partial or stray path, it lowered one by 1.05 eV (75% of those barriers' mean). Of 11 with no barrier, it gave a saddle in one. ", "Energies are electronic ones, extrapolated to no smearing, with no zero-point, thermal or entropy terms and no spin–orbit coupling. They hold for this slab and coverage, and the slab's size wasn't varied for this case."], "reacting_bonds": {"mechanism_searched": "The reacting Si atom gains Cl, and the Si atom from which it parts gains H.", "site_and_mechanism": "directly", "bonds_to_form": ["Si46–Cl73", "Si37–H74"], "bonds_to_break": ["Cl73–H74", "Si46–Si37"]}, "outcome": "One saddle was found on the path.", "values": [{"quantity": "barrier", "definition": "The energy of the saddle less that of the path's start.", "eV": {"r²SCAN+rVV10": 1.73, "CCSD(T) on a cluster": 2.02, "HSE06-D3(BJ)": 1.85, "rev-vdW-DF2": 1.63, "RPBE": 1.99, "ωB97M-V": 1.91}, "agreement": "The slab's 4 methods with dispersion span 0.28 eV, or 16% of r²SCAN+rVV10's value.", "zero_point_term_to_add_eV": {"r²SCAN+rVV10": -0.04}}, {"quantity": "saddle's energy from the gas", "definition": "The energy of the saddle less that of the reactants apart. It's negative where the saddle lies below the gas's level.", "eV": {"r²SCAN+rVV10": 1.61, "CCSD(T) on a cluster": 1.9, "HSE06-D3(BJ)": 1.68, "rev-vdW-DF2": 1.49, "RPBE": 2.03, "ωB97M-V": 1.79}, "agreement": "The slab's 4 methods with dispersion agree on the sign, and span 0.30 eV, or 19% of r²SCAN+rVV10's value. RPBE, without dispersion, has the same sign as r²SCAN+rVV10.", "zero_point_term_to_add_eV": {"r²SCAN+rVV10": -0.02}}, {"quantity": "reverse barrier", "definition": "The energy of the saddle less that of the path's end.", "eV": {"r²SCAN+rVV10": 1.61, "CCSD(T) on a cluster": 1.84, "HSE06-D3(BJ)": 1.68, "rev-vdW-DF2": 1.47, "RPBE": 1.49, "ωB97M-V": 1.88}, "agreement": "The slab's 4 methods with dispersion span 0.41 eV, or 25% of r²SCAN+rVV10's value.", "zero_point_term_to_add_eV": {"r²SCAN+rVV10": -0.09}}, {"quantity": "largest rise", "definition": "Each method's own largest rise from one state to a later one, between the reactants and the products, among the states that it calculated. In r²SCAN+rVV10 it's from the path's start to the saddle.", "eV": {"r²SCAN+rVV10": 1.73, "CCSD(T) on a cluster": 2.02, "HSE06-D3(BJ)": 1.85, "rev-vdW-DF2": 1.63, "RPBE": 2.03, "ωB97M-V": 1.91}, "agreement": "The slab's 4 methods with dispersion span 0.28 eV, or 16% of r²SCAN+rVV10's value.", "zero_point_term_to_add_eV": {"r²SCAN+rVV10": -0.04}}, {"quantity": "adsorption energy", "definition": "The energy of the path's start less that of the reactants apart. It's negative where the gas binds, before it reacts. Only places near the reacting sites were searched.", "eV": {"r²SCAN+rVV10": -0.12, "CCSD(T) on a cluster": -0.12, "HSE06-D3(BJ)": -0.17, "rev-vdW-DF2": -0.13, "RPBE": 0.04, "ωB97M-V": -0.12}, "agreement": "The slab's 4 methods with dispersion agree on the sign, and span 0.05 eV, or 42% of r²SCAN+rVV10's value. RPBE, without dispersion, has the opposite sign to r²SCAN+rVV10.", "zero_point_term_to_add_eV": {"r²SCAN+rVV10": 0.02}}, {"quantity": "reaction energy"}], "rate_constants": {"about": "log₁₀ of rates in s⁻¹ over one saddle at one site, by harmonic transition-state theory. Each takes its method's energies, and r²SCAN+rVV10's quantum vibrations of the atoms that the zero-point terms cover, with those under 50 cm⁻¹ raised to that. The spread is that of the methods with dispersion. It isn't the whole error, since tunnelling, other paths, anharmonic motion and the other atoms' entropy are left out. None is given where a barrier is too low for the theory, or from a molecule that the method binds by under 3kT. They haven't been checked against measurements, and aren't rates of growth or etching.", "tables": [{"of": "From the gas over the saddle. It's for a free site and an ideal gas at 1 Torr, and holds while adsorbed molecules mostly desorb again. None is given where they would mostly fill the site.", "rates": [{"celsius": 25, "log10_per_second": {"r²SCAN+rVV10": -23.9, "CCSD(T) on a cluster": -28.8, "HSE06-D3(BJ)": -25.1, "rev-vdW-DF2": -21.9, "RPBE": -31.0, "ωB97M-V": -27.0}, "spread_in_decades": 6.9}, {"celsius": 250, "log10_per_second": {"r²SCAN+rVV10": -12.3, "CCSD(T) on a cluster": -15.1, "HSE06-D3(BJ)": -13.0, "rev-vdW-DF2": -11.1, "RPBE": -16.3, "ωB97M-V": -14.0}, "spread_in_decades": 4.0}, {"celsius": 600, "log10_per_second": {"r²SCAN+rVV10": -5.9, "CCSD(T) on a cluster": -7.6, "HSE06-D3(BJ)": -6.4, "rev-vdW-DF2": -5.3, "RPBE": -8.4, "ωB97M-V": -7.0}, "spread_in_decades": 2.3}]}, {"of": "From the path's start over the saddle. The molecule can desorb instead, so this doesn't rank gases by how readily they react.", "rates": [{"celsius": 25, "log10_per_second": {"r²SCAN+rVV10": -16.7, "CCSD(T) on a cluster": -21.7, "HSE06-D3(BJ)": -18.8, "rev-vdW-DF2": -15.0, "RPBE": null, "ωB97M-V": -19.8}, "spread_in_decades": 6.7}, {"celsius": 250, "log10_per_second": {"r²SCAN+rVV10": null, "CCSD(T) on a cluster": null, "HSE06-D3(BJ)": -5.7, "rev-vdW-DF2": null, "RPBE": null, "ωB97M-V": null}}]}, {"of": "Backwards from the path's end over the saddle.", "rates": [{"celsius": 25, "log10_per_second": {"r²SCAN+rVV10": -12.7, "CCSD(T) on a cluster": -16.7, "HSE06-D3(BJ)": -13.9, "rev-vdW-DF2": -10.4, "RPBE": -10.7, "ωB97M-V": -17.2}, "spread_in_decades": 6.8}, {"celsius": 250, "log10_per_second": {"r²SCAN+rVV10": -1.5, "CCSD(T) on a cluster": -3.7, "HSE06-D3(BJ)": -2.2, "rev-vdW-DF2": -0.1, "RPBE": -0.3, "ωB97M-V": -4.0}, "spread_in_decades": 3.9}, {"celsius": 600, "log10_per_second": {"r²SCAN+rVV10": 4.6, "CCSD(T) on a cluster": 3.2, "HSE06-D3(BJ)": 4.2, "rev-vdW-DF2": 5.4, "RPBE": 5.3, "ωB97M-V": 3.0}, "spread_in_decades": 2.4}]}]}, "notes": ["A separate search over sites and conformers found no product of this equation alone that lies more than 0.05 eV below this path's."], "states": {"about": "All of these are r²SCAN+rVV10's, unless a key names another method. An atom's number is its place in the cell, and a bonded neighbour is any atom within about 1.3 times the sum of the covalent radii, which at a saddle can be a mere contact. Energies count from the surface before the step, with any arriving gas far away. An imaginary wavenumber is from DFT's curvature along a direction that the optimiser's model gave, so its size is a lower limit. Stiff vibrations are the harmonic ones above 1300 cm⁻¹, of the atoms around the reacting bonds alone. Bader's charges are left out where their basins were doubtful, and on a slab with covalent bonds between like atoms, where their signs can mislead. Löwdin's are on another scale, and are too positive by the electrons that their orbitals miss, as their mean shows. A slab's gap and edges are those of the whole thin slab at its k-points, surface states and underside included, so they aren't the material's own. Those points omit Γ, so they can overstate even the slab's gap, and serve only to compare states. Where a molecule has no bound empty level, its LUMO is a state of its box. The dipole is the whole cell's, and is positive where its positive end is on top.", "in_order": [{"state": "the surface before the step", "is": "a minimum", "lengths_Å": {"Si46–Si37": 2.35}, "stiff_vibrations_per_cm": [2144, 2144, 2148], "bonded_neighbours_Å": {"Si37": "Si46 2.35, Si50 2.35, Si49 2.35, Si31 2.35", "Si46": "H64 1.50, Si37 2.35, Si45 2.35, Si43 2.35"}, "loewdin_charges_e": {"Si37": 0.02, "Si46": 0.15, "mean of all atoms": 0.04}, "gap_eV": {"r²SCAN+rVV10": 1.42, "HSE06-D3(BJ)": 1.85}, "band_edges_from_the_vacuum_eV": {"r²SCAN+rVV10": {"highest_filled": -5.04, "lowest_empty": -3.62}, "HSE06-D3(BJ)": {"highest_filled": -5.27, "lowest_empty": -3.42}}, "dipole_e_Å": 0.0}, {"state": "the arriving gas", "is": "a molecule of HCl", "lengths_Å": {"Cl73–H74": 1.28}, "stiff_vibrations_per_cm": [2972], "bonded_neighbours_Å": {"Cl73": "H74 1.28", "H74": "Cl73 1.28"}, "loewdin_charges_e": {"Cl73": -0.19, "H74": 0.28, "mean of all atoms": 0.05}, "homo_lumo_gap_eV": {"r²SCAN+rVV10": 7.77, "HSE06-D3(BJ)": 8.29}}, {"state": "the path's start", "is": "a minimum", "energy_eV": -0.12, "lengths_Å": {"Si46–Cl73": 4.33, "Si37–H74": 4.09, "Cl73–H74": 1.29, "Si46–Si37": 2.35}, "stiff_vibrations_per_cm": [2091, 2149, 2158, 2835], "bonded_neighbours_Å": {"Si37": "Si50 2.35, Si46 2.35, Si49 2.35, Si31 2.35", "Si46": "H64 1.50, Si43 2.35, Si37 2.35, Si45 2.35", "Cl73": "H74 1.29", "H74": "Cl73 1.29"}, "loewdin_charges_e": {"Si37": 0.02, "Si46": 0.16, "Cl73": -0.19, "H74": 0.26, "mean of all atoms": 0.04}, "gap_eV": {"r²SCAN+rVV10": 1.42, "HSE06-D3(BJ)": 1.85}, "dipole_e_Å": -0.19}, {"state": "the saddle", "is": "a saddle", "energy_eV": 1.61, "lengths_Å": {"Si46–Cl73": 2.86, "Si37–H74": 1.69, "Cl73–H74": 2.0, "Si46–Si37": 2.78}, "angles_deg": {"H74–Cl73–Si46": 35, "Si37–Si46–Cl73": 77, "Cl73–H74–Si37": 144, "Si46–Si37–H74": 34}, "imaginary_wavenumber_per_cm": 421, "stiff_vibrations_per_cm": [1524, 2167, 2206, 2218], "bonded_neighbours_Å": {"Si37": "H74 1.69, Si50 2.33, Si49 2.36, Si31 2.39, Si46 2.78", "Si46": "H64 1.48, H74 1.66, Si45 2.34, Si43 2.34, Si37 2.78", "Cl73": "none", "H74": "Si46 1.66, Si37 1.69"}, "loewdin_charges_e": {"Si37": 0.17, "Si46": 0.38, "Cl73": -0.52, "H74": 0.05, "mean of all atoms": 0.04}, "gap_eV": {"r²SCAN+rVV10": 1.44, "HSE06-D3(BJ)": 1.87}, "dipole_e_Å": -0.47}, {"state": "the path's end", "is": "a minimum", "energy_eV": 0.0, "lengths_Å": {"Si46–Cl73": 2.09, "Si37–H74": 1.49, "Cl73–H74": 2.73, "Si46–Si37": 3.46}, "stiff_vibrations_per_cm": [2115, 2150, 2166, 2169], "bonded_neighbours_Å": {"Si37": "H74 1.49, Si31 2.31, Si50 2.33, Si49 2.33", "Si46": "H64 1.49, Cl73 2.09, Si43 2.35, Si45 2.36", "Cl73": "Si46 2.09", "H74": "Si37 1.49"}, "loewdin_charges_e": {"Si37": 0.16, "Si46": 0.49, "Cl73": -0.24, "H74": -0.1, "mean of all atoms": 0.04}, "gap_eV": {"r²SCAN+rVV10": 1.48, "HSE06-D3(BJ)": 1.9}, "dipole_e_Å": -0.13}]}, "structures": {"about": "Positions in Å of the reacting groups and the atoms that hold them, with the vacuum along +z. The minima and saddles are r²SCAN+rVV10's. The slab is periodic in its plane, so two bonded atoms may be printed a cell apart.", "the path's start": "Si31 5.77 5.55 11.42; Si37 5.77 5.55 13.77; Si43 1.91 5.55 13.76; Si45 3.85 2.21 13.77; Si46 3.84 4.44 14.50; Si49 7.69 4.44 14.53; Si50 5.77 7.77 14.53; H64 3.81 4.45 16.00; Cl73 5.60 3.32 18.30; H74 4.87 3.74 17.32", "the saddle": "Si31 5.73 5.52 11.45; Si37 5.89 5.61 13.83; Si43 1.96 5.60 13.67; Si45 3.85 2.16 13.82; Si46 3.60 4.30 14.73; Si49 7.81 4.46 14.59; Si50 5.76 7.82 14.58; H64 3.05 4.39 16.10; Cl73 5.57 3.56 16.66; H74 5.18 4.69 15.07", "the path's end": "Si31 5.82 5.58 11.32; Si37 5.84 5.59 13.64; Si43 1.83 5.52 13.85; Si45 3.78 2.15 13.85; Si46 3.13 4.03 15.12; Si49 7.65 4.41 14.51; Si50 5.73 7.74 14.52; H64 2.12 3.44 16.05; Cl73 4.43 4.81 16.56; H74 4.57 4.84 13.83"}, "run_times": ["search for the step's paths with the learned potential PET-MAD and D3(BJ) (74 atoms): 439 s on 16 vCPUs (AMD EPYC).", "starts for a second search with the learned potential PET-MAD and D3(BJ) (74 atoms): 210 s on 8 vCPUs (AMD EPYC).", "searches for saddles and their ends with a learned potential, and not DFT (74 atoms): 17 s on one shared H100.", "single points on a second search's paths with the learned potential PET-MAD and D3(BJ) (74 atoms): 32 s on 4 vCPUs (AMD EPYC).", "r²SCAN+rVV10 relaxation, with the learned potential PET-MAD choosing the steps, 5 runs (72 to 74 atoms): 25 to 33 s each on 16 vCPUs (AMD EPYC).", "r²SCAN+rVV10 single point, with a search for lower electronic states, 8 runs (72 to 74 atoms): 37 to 94 s each on 16 vCPUs (AMD EPYC, Intel Xeon).", "r²SCAN+rVV10 relaxation of a molecule in the DFT code, with the learned potential PET-MAD choosing the steps (2 atoms): 11 s on 8 vCPUs (AMD EPYC).", "r²SCAN+rVV10 single point of a molecule in the DFT code, with a search for lower electronic states (2 atoms): 14 s on 8 vCPUs (AMD EPYC).", "r²SCAN+rVV10 search for saddles and their ends in the DFT code, with the learned potential PET-MAD choosing the steps (74 atoms): 437 s on 16 vCPUs (AMD EPYC).", "search for the lowest product with the learned potential PET-MAD and D3(BJ) (74 atoms): 91 s on 16 vCPUs (AMD EPYC).", "first guesses at the step's saddles with the learned potential PET-MAD and D3(BJ) (74 atoms): 117 s on 16 vCPUs (Intel Xeon).", "relaxations with a learned potential, and not DFT (74 atoms): 10 s on one shared H100.", "checks of the proposed structures with the learned potential PET-MAD and D3(BJ) (74 atoms): 15 s on 8 vCPUs (AMD EPYC).", "rev-vdW-DF2 single point of a molecule in the DFT code, with a search for lower electronic states (2 atoms): 8 s on 8 vCPUs (AMD EPYC).", "RPBE single point of a molecule in the DFT code, with a search for lower electronic states (2 atoms): 5 s on 8 vCPUs (AMD EPYC).", "HSE06-D3(BJ) single point of a molecule in the DFT code, with a search for lower electronic states (2 atoms): 11 s on 8 vCPUs (AMD EPYC).", "ωB97M-V single point of a molecule in the DFT code, with a search for lower electronic states (2 atoms): 29 s on 8 vCPUs (AMD EPYC).", "rev-vdW-DF2 single point, with a search for lower electronic states (72 atoms): 28 s on 16 vCPUs (AMD EPYC).", "RPBE single point, with a search for lower electronic states (72 atoms): 20 s on 16 vCPUs (AMD EPYC).", "HSE06-D3(BJ) single point, with a search for lower electronic states (72 atoms): 13 s on one H200.", "ωB97M-V single point, with a search for lower electronic states (72 atoms): 29 s on one H200.", "rev-vdW-DF2 single points on 3 structures in the DFT code, with a search for lower electronic states (74 atoms): 97 s on 16 vCPUs (AMD EPYC).", "RPBE single points on 3 structures in the DFT code, with a search for lower electronic states (74 atoms): 65 s on 16 vCPUs (AMD EPYC).", "HSE06-D3(BJ) single points on 3 structures in the DFT code, with a search for lower electronic states (74 atoms): 45 s on one H200.", "ωB97M-V single points on 3 structures in the DFT code, with a search for lower electronic states (74 atoms): 106 s on one H200.", "r²SCAN+rVV10 force constants by finite differences in the DFT code, 4 runs (72 to 74 atoms): 252 to 360 s each on 16 vCPUs (AMD EPYC).", "r²SCAN+rVV10 force constants by finite differences in the DFT code (2 atoms): 21 s on 8 vCPUs (AMD EPYC).", "single points of a molecule or a capped cluster in HSE06-D3(BJ), ωB97M-V, r²SCAN+rVV10, in a triple-zeta basis, in the DFT code, 5 runs (2 to 25 atoms): 4 to 23 s each on 8 vCPUs (AMD EPYC).", "CCSD(T) of a molecule or a capped cluster in a triple-zeta basis, with MP2 in a quadruple-zeta one, in the DFT code, 4 runs (23 to 25 atoms): 88 to 186 s each on 16 vCPUs (AMD EPYC).", "CCSD(T) of a molecule or a capped cluster in a triple-zeta basis, with MP2 in a quadruple-zeta one, in the DFT code (2 atoms): 4 s on 8 vCPUs (AMD EPYC)."]}